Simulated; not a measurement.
{"material": "amorphous Al₇₇Hf₂₃ oxynitride with 6% N", "family": "amorphous high-κ oxides", "design": {"base": "Al", "second": "Hf", "second_percent": 23, "third": null, "third_percent": 0, "fourth": null, "fourth_percent": 0, "nitrogen": 6}, "nominal_atomic_percent": {"Al": 29.98, "Hf": 8.96, "N": 3.66, "O": 57.4}, "method": "One cell of this glass, which learned potentials quenched from the melt and DFT then relaxed. One cell's values scatter about the glass's. Springs kept the hot anions from pairing. So fast a quench leaves more disorder than a real glass has, and the composition may really crystallise or unmix. VASP then calculated the cells in r²SCAN+rVV10 at one k-point, without spin. A cell counts as relaxed if no force is over 0.15 eV/Å. A learned potential proposes how the ions follow a strain or a field, and directions in which it slides are pinned. That can leave one cell's modulus a fifth too high. The moduli are Voigt's averages, an upper bound. Neighbours are counted within 1.32 times the cation's usual distance to its three nearest anions, and their means are over the cations. The mean bond length averages each kind of bond's median. The formation energy is from the elements' crystals and molecules, whose runs had their own cutoff and k-meshes, with no correction. The electrons' responses are plain r²SCAN's. The spectrum is of independent electrons on a finer mesh, with the empty bands raised by HSE06's shift. Tauc's line is fitted where α is 30,000 to 200,000 per cm, and no gap is given where it ends well below the cells' lowest transitions. The index is at 633 nm, from ε∞ in a finite field, with that spectrum's dispersion.", "check_against_measurements": {"summary": "Against measurements on dense films and bulk glasses of oxides and oxynitrides, this method's mean error, and its root-mean-square error in a change, were: density 1% low and 5% (45 cases); Young's modulus 18% low and 21% (29 cases); index 1% high and 3% (34 cases); dielectric constant κ 3% low and 37% (76 cases); Tauc gap 13% low and 23% (31 cases, and 1 with no value). Over amorphous materials of all sorts, they were 1% high and 2% for 50 bond lengths, and 1% high and 13% for 53 coordination numbers. No formation energy or thermal conductivity was compared.", "properties": {"density": {"bar": "met", "least_change_taken_as_resolved": "12%"}, "Young's modulus": {"bar": "missed, with an error in a change of 21% (23% among films), against a bar of 11% and 64% for predicting no change", "least_change_taken_as_resolved": "26%"}, "refractive index": {"bar": "missed, with an error in a change of 4.1% among films, against a bar of 3.5% and 19% for predicting no change", "least_change_taken_as_resolved": "7%"}, "dielectric constant κ": {"bar": "missed, with an error in a change of 37% (45% among films), against a bar of 15% and 90% for predicting no change", "least_change_taken_as_resolved": "57%"}, "Tauc gap": {"bar": "missed, with an error in a change of 23%, against a bar of 9% and 39% for predicting no change", "least_change_taken_as_resolved": "26%"}, "mean bond length": {"bar": "missed, with an error in a change of 2.7% among films, against a bar of 2% and 22% for predicting no change", "least_change_taken_as_resolved": "4%"}, "mean coordination number": {"bar": "missed, with an error in a change of 13% (15% among films), against a bar of 10% and 69% for predicting no change", "least_change_taken_as_resolved": "17%"}}}, "atoms_in_the_cell": {"Al": 30, "Hf": 9, "N": 4, "O": 57}, "density_g_per_cm3": 5.071, "youngs_modulus_gpa": 164.237, "mean_coordination": 5.103, "mean_bond_length_angstrom": 1.913, "formation_energy_ev_per_atom": -3.2, "static_dielectric_constant": 12.126, "refractive_index": 1.832, "tauc_gap_ev": 5.551, "bulk_modulus_gpa": 139.333, "shear_modulus_gpa": 62.996, "electronic_dielectric_constant": 3.284, "hse06_gap_between_levels_at_gamma_ev": 5.321, "failures": [], "structure_from_the_learned_potential": {"cubic_cell_side_angstrom": 10.357, "positions_angstrom": {"Al": [[1.834, 0.359, 7.182], [5.351, 8.732, 10.057], [3.919, 3.823, 0.36], [0.598, 3.923, 4.152], [7.964, 2.599, 4.053], [8.728, 5.079, 2.303], [0.717, 7.532, 8.236], [2.526, 8.306, 10.001], [8.745, 2.119, 1.222], [6.537, 5.935, 10.223], [2.677, 1.947, 3.03], [0.943, 2.443, 9.337], [5.787, 3.642, 5.703], [3.942, 4.594, 3.421], [1.456, 4.244, 1.231], [8.214, 5.679, 4.94], [4.237, 1.001, 8.824], [3.527, 6.756, 1.664], [0.312, 5.037, 7.012], [1.94, 6.34, 5.096], [6.624, 0.917, 6.619], [9.846, 9.826, 9.086], [3.698, 1.519, 5.772], [8.654, 9.592, 1.849], [7.474, 4.831, 7.477], [10.236, 0.838, 3.935], [7.556, 8.943, 4.617], [6.285, 3.04, 9.18], [5.201, 6.57, 5.688], [7.225, 0.327, 9.58]], "Hf": [[6.122, 7.387, 2.675], [5.457, 1.421, 1.748], [7.352, 7.895, 7.376], [10.349, 8.642, 5.701], [2.91, 9.345, 3.839], [0.595, 7.017, 2.451], [3.526, 8.405, 7.269], [9.335, 4.776, 9.848], [9.523, 1.967, 6.961]], "N": [[3.309, 10.072, 5.752], [1.283, 8.016, 4.224], [0.004, 5.331, 1.243], [3.752, 9.622, 9.041]], "O": [[9.381, 8.499, 7.822], [3.45, 7.053, 5.661], [5.386, 1.893, 5.763], [9.863, 2.518, 4.569], [2.409, 5.619, 3.444], [7.825, 5.154, 0.743], [7.243, 9.166, 2.862], [6.035, 7.798, 4.663], [9.194, 9.86, 4.517], [2.48, 7.2, 8.534], [7.222, 4.019, 4.735], [4.151, 8.131, 2.814], [6.989, 9.63, 6.183], [2.91, 5.211, 0.893], [4.629, 2.242, 10.068], [1.429, 9.0, 7.177], [6.718, 1.649, 3.174], [7.201, 1.993, 0.258], [1.532, 0.551, 3.423], [5.876, 10.23, 0.535], [7.53, 6.172, 8.718], [8.582, 7.581, 5.422], [8.998, 4.765, 6.463], [5.45, 4.543, 10.007], [5.304, 7.494, 7.313], [6.028, 1.227, 8.317], [9.95, 2.803, 0.093], [0.45, 0.693, 6.058], [3.857, 0.599, 2.653], [4.731, 4.874, 5.01], [3.111, 1.653, 7.533], [7.623, 6.144, 3.242], [2.19, 3.112, 10.329], [9.328, 0.839, 2.331], [1.362, 4.604, 5.606], [8.581, 0.725, 8.219], [9.824, 5.316, 3.855], [6.72, 9.054, 8.87], [0.693, 6.761, 6.471], [0.756, 0.839, 8.645], [8.015, 3.593, 8.698], [9.552, 8.156, 1.996], [0.757, 8.697, 9.662], [5.965, 3.847, 7.447], [4.895, 5.752, 2.407], [6.472, 7.502, 0.64], [4.084, 3.166, 2.156], [6.878, 6.002, 6.225], [3.119, 2.648, 4.575], [1.377, 3.198, 2.671], [0.078, 5.875, 8.644], [0.381, 3.386, 7.925], [8.547, 3.334, 2.476], [2.028, 7.764, 1.359], [7.898, 1.829, 5.835], [4.117, 7.56, 0.165], [8.699, 10.075, 0.121]]}}, "structure_relaxed_by_dft": {"cubic_cell_side_angstrom": 10.348, "positions_angstrom": {"Al": [[1.826, 0.358, 7.154], [5.353, 8.718, 10.052], [3.92, 3.82, 0.354], [0.596, 3.919, 4.148], [7.954, 2.596, 4.048], [8.721, 5.077, 2.295], [0.714, 7.534, 8.231], [2.53, 8.31, 9.998], [8.742, 2.129, 1.223], [6.532, 5.924, 10.217], [2.672, 1.94, 3.023], [0.954, 2.442, 9.319], [5.778, 3.637, 5.699], [3.936, 4.587, 3.418], [1.453, 4.237, 1.221], [8.212, 5.671, 4.938], [4.228, 1.006, 8.814], [3.52, 6.741, 1.663], [0.329, 5.039, 7.005], [1.931, 6.352, 5.084], [6.63, 0.913, 6.619], [9.832, 9.824, 9.08], [3.696, 1.529, 5.772], [8.637, 9.589, 1.851], [7.477, 4.813, 7.462], [10.218, 0.837, 3.947], [7.538, 8.933, 4.613], [6.288, 3.026, 9.164], [5.194, 6.557, 5.692], [7.217, 0.322, 9.572]], "Hf": [[6.113, 7.377, 2.671], [5.448, 1.431, 1.737], [7.349, 7.874, 7.366], [10.328, 8.653, 5.705], [2.906, 9.34, 3.829], [0.592, 7.008, 2.45], [3.518, 8.388, 7.269], [9.322, 4.777, 9.827], [9.503, 1.981, 6.972]], "N": [[3.286, 10.073, 5.755], [1.277, 8.018, 4.229], [10.345, 5.324, 1.237], [3.742, 9.617, 9.042]], "O": [[9.372, 8.495, 7.819], [3.448, 7.05, 5.659], [5.388, 1.888, 5.768], [9.858, 2.521, 4.574], [2.415, 5.637, 3.426], [7.813, 5.13, 0.741], [7.226, 9.16, 2.86], [6.025, 7.783, 4.664], [9.168, 9.845, 4.503], [2.475, 7.199, 8.532], [7.225, 4.017, 4.749], [4.143, 8.111, 2.818], [6.969, 9.614, 6.181], [2.907, 5.206, 0.885], [4.627, 2.234, 10.064], [1.43, 8.987, 7.172], [6.701, 1.659, 3.171], [7.199, 1.996, 0.258], [1.523, 0.553, 3.429], [5.874, 10.216, 0.539], [7.544, 6.146, 8.714], [8.567, 7.57, 5.427], [9.002, 4.767, 6.457], [5.458, 4.523, 10.0], [5.3, 7.475, 7.32], [6.021, 1.223, 8.311], [9.947, 2.802, 0.084], [0.418, 0.669, 6.045], [3.844, 0.588, 2.634], [4.725, 4.871, 5.008], [3.099, 1.66, 7.527], [7.616, 6.135, 3.241], [2.195, 3.105, 10.315], [9.317, 0.845, 2.332], [1.372, 4.614, 5.588], [8.556, 0.717, 8.205], [9.823, 5.323, 3.851], [6.713, 9.041, 8.858], [0.69, 6.761, 6.464], [0.737, 0.845, 8.618], [8.031, 3.555, 8.662], [9.535, 8.149, 1.994], [0.762, 8.704, 9.656], [5.962, 3.838, 7.444], [4.897, 5.736, 2.399], [6.485, 7.494, 0.638], [4.083, 3.165, 2.151], [6.871, 5.992, 6.226], [3.124, 2.648, 4.564], [1.382, 3.201, 2.671], [0.093, 5.878, 8.64], [0.409, 3.39, 7.906], [8.547, 3.335, 2.484], [2.027, 7.773, 1.362], [7.9, 1.815, 5.823], [4.119, 7.545, 0.166], [8.688, 10.061, 0.121]]}}, "run_times": ["melt and quench on the learned potential PET-MAD-S 1.6 (with VASP's single points, to correct its pressure), 6 runs (98 to 103 atoms): 5,927 to 10,222 s each on 4 vCPUs (AMD EPYC).", "r²SCAN+rVV10 relaxation in VASP, 6 runs (98 to 103 atoms): 323 to 523 s each on 16 vCPUs (AMD EPYC).", "r²SCAN response to a field in VASP, 4 runs (98 to 100 atoms): 519 to 1,683 s each on 16 vCPUs (AMD EPYC, Intel Xeon).", "r²SCAN+rVV10 force constants in VASP, 4 runs (98 to 100 atoms): 387 to 719 s each on 16 vCPUs (AMD EPYC, Intel Xeon).", "r²SCAN+rVV10 elastic constants in VASP, 6 runs (98 to 103 atoms): 534 to 1,084 s each on 16 vCPUs (AMD EPYC, Intel Xeon).", "HSE06 levels in VASP, 4 runs (98 to 100 atoms): 156 to 223 s each on 16 vCPUs (AMD EPYC).", "r²SCAN optical spectrum in VASP, 4 runs (98 to 100 atoms): 410 to 564 s each on 16 vCPUs (AMD EPYC)."]}